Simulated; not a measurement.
{"formula": "Sr2InAlO5", "space_group": "Cmc2_1", "property": "dielectric response", "method": {"name": "r²SCAN perturbation theory, at 0 K", "program": "dft", "known_error": "In our tests against measurements, in r²SCAN, electronic permittivities of main-group and closed-shell compounds were typically 4% too high (65 crystals), and static ones under 20 were 4% off (85, mostly measured at room temperature)."}, "notes": ["The indices and the reflectance, at normal incidence, hold well below the gap and above the vibrations, and the polarisability is by Clausius and Mossotti's relation. A single permittivity is a mean over directions, and the single index and the reflectance follow from the mean electronic permittivity. The principal indices are listed lowest first, and the birefringence is their spread.", "Tensors have x along a and y in the plane of a and b, and a Born tensor is that of the atom at its site's listed position, with a row for each direction of the field. An element's sites are numbered in the structure's order.", "The listed frequencies are harmonic, at Γ and transverse, with each degenerate set given once. Stability away from Γ wasn't calculated.", "The static permittivity is for a cell that keeps its shape, so it leaves out any part from a piezoelectric strain.", "The remaining notes are on the crystal's structure and ground state.", "The gap in r²SCAN is typically 20 to 30% too narrow, by our tests."], "structure": {"cell": {"a": 3.3, "b": 14.096, "c": 10.668}, "sites": [["Sr", "4a", 0, 0.1026, 0], ["Sr", "4a", 0, 0.137, 0.3526], ["In", "4a", 0, 0.2121, 0.6424], ["Al", "4a", 0, 0.4506, 0.2368], ["O", "4a", 0, 0.043, 0.6626], ["O", "4a", 0, 0.287, 0.0092], ["O", "4a", 0, 0.3243, 0.2738], ["O", "4a", 0, 0.3596, 0.6702], ["O", "4a", 0, 0.4971, 0.8843]], "relaxed_in": "r²SCAN", "starting_structure": "a calculated one from the Alexandria database"}, "values": {"static_permittivity": 11.2, "electronic_permittivity": 3.54, "ionic_permittivity": 7.7, "refractive_index": 1.88, "principal_refractive_indices": [1.849, 1.885, 1.913], "birefringence": 0.064, "reflectance_below_the_gap": 0.094, "electronic_polarisability_Å3_per_formula_unit": 13.6, "static_permittivity_tensor": [[10.9, 0, 0], [0, 12.1, 0], [0, 0, 10.7]], "electronic_permittivity_tensor": [[3.66, 0, 0], [0, 3.55, 0], [0, 0, 3.42]], "born_charges_e": [{"site": "Sr1", "mean": 2.48, "tensor": [[2.34, 0, 0], [0, 2.43, 0.22], [0, 0.34, 2.68]]}, {"site": "Sr2", "mean": 2.48, "tensor": [[2.53, 0, 0], [0, 2.37, 0.02], [0, 0.11, 2.54]]}, {"site": "In", "mean": 3.04, "tensor": [[3.56, 0, 0], [0, 3.04, -0.08], [0, -0.14, 2.51]]}, {"site": "Al", "mean": 2.67, "tensor": [[2.77, 0, 0], [0, 3.01, 0], [0, 0.19, 2.22]]}, {"site": "O1", "mean": -2.05, "tensor": [[-2.33, 0, 0], [0, -2.25, -0.03], [0, 0, -1.57]]}, {"site": "O2", "mean": -2.19, "tensor": [[-2.59, 0, 0], [0, -1.76, 0.24], [0, 0.13, -2.23]]}, {"site": "O3", "mean": -2.07, "tensor": [[-2.12, 0, 0], [0, -2.19, -0.08], [0, -0.16, -1.91]]}, {"site": "O4", "mean": -2.25, "tensor": [[-2.13, 0, 0], [0, -2.41, -0.06], [0, -0.1, -2.21]]}, {"site": "O5", "mean": -2.11, "tensor": [[-2.03, 0, 0], [0, -2.25, -0.15], [0, -0.06, -2.03]]}], "infrared_active_frequencies_cm-1": [86, 91, 105, 110, 111, 114, 119, 158, 161, 163, 171, 182, 198, 210, 213, 217, 239, 285, 291, 292, 302, 310, 338, 342, 354, 361, 384, 386, 398, 424, 442, 467, 513, 524, 534, 544, 570, 623, 627, 658, 760, 804], "permittivity_that_each_adds": [0.07, 0.2, 0.02, 0.08, 0.0, 0.24, 0.04, 0.01, 0.63, 0.54, 0.04, 0.19, 0.03, 0.52, 0.23, 0.0, 0.12, 0.11, 0.88, 0.59, 0.25, 0.02, 0.06, 0.69, 0.0, 0.57, 0.78, 0.05, 0.18, 0.0, 0.08, 0.01, 0.03, 0.03, 0.02, 0.05, 0.01, 0.1, 0.0, 0.15, 0.08, 0.01], "other_optical_frequencies_cm-1": [79, 97, 112, 211, 289, 300, 350, 388, 658], "highest_polar_longitudinal_frequency_cm-1": 812}, "ground_state": {"method": "r²SCAN", "program": "dft", "energy_above_hull_meV_per_atom": 66, "magnetic_order": "none"}, "notes_on_the_results": {"notes": ["Of the 7.70 that the ions add to the mean permittivity, 0.88 comes from the vibration at 291 cm⁻¹ (kinetic energy 87% O), 0.78 from that at 384 cm⁻¹ (82% O and 12% Al) and 0.69 from that at 342 cm⁻¹ (85% O and 14% In). The lowest vibration that adds 0.1 or more is at 91 cm⁻¹ (70% Sr and 19% In), and adds 0.20. The polar vibrations' mean frequency, weighted by what each adds and taken over inverse squares, is 213 cm⁻¹. That leaves out those under 91 cm⁻¹, which together add only 0.07.", "The lowest optical vibration's kinetic energy is 52% In, 28% Sr and 15% O, and the highest one's 58% O and 42% Al."]}, "run_times": {"this_property": ["r²SCAN DFPT Γ-point phonons, permittivity and Born charges with their ground state (18 atoms, 81 k-points, further k-points of its own for the field's response): 2.3 min on 16 vCPUs (Intel Xeon)."]}}